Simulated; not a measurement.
{"formula": "Li5V7O12", "space_group": "P1", "property": "electric field gradients and quadrupole couplings", "method": {"name": "r²SCAN+U (U = 1 eV on V)", "program": "dft", "known_error": "In our tests on 74 crystals, none a known magnet or with a U, 83 quadrupole couplings lay typically 10% from the measured ones, but small ones can be far off, and in four salts with nearly degenerate d orbitals Fe's Mössbauer splittings were mostly 1.6 to 3 times too large."}, "notes": ["The gradients are for atoms at rest. Vzz is the tensor's principal value of largest size. A coupling is the size of eQVzz/h, for the isotope's tabulated quadrupole moment Q (Stone, IAEA, INDC(NDS)-0833, 2021). A site's number counts its element's sites in the structure's order.", "The gradients are those of the magnetic state, whose order, uneven filling of the orbitals or slight distortion can give a site a gradient or an asymmetry that the structure's symmetry forbids. Where it makes a site's atoms differ, the largest is given. An NQR line leaves out the hyperfine field of that order, which would split it.", "The remaining notes are on the crystal's structure and ground state.", "In our tests on oxides, the gap in r²SCAN with a U missed measured ones by 0.5 eV on average, and was about as often too wide as too narrow.", "r²SCAN+U can choose the wrong magnetic order, or give one to a crystal that really has none.", "With a U, an order of the d orbitals can distort a crystal far more than it really does."], "caution": "Some of these results are doubtful; see the notes after them.", "values": {"sites": {"Li1": {"Vzz_1e21_V_per_m2": 0.072, "asymmetry": 0.69, "isotope": "7Li", "quadrupole_coupling_size_MHz": 0.069, "highest_NQR_line_MHz": 0.037}, "Li2": {"Vzz_1e21_V_per_m2": 0.043, "asymmetry": 0.66, "isotope": "7Li", "quadrupole_coupling_size_MHz": 0.041, "highest_NQR_line_MHz": 0.022}, "Li3": {"Vzz_1e21_V_per_m2": -0.081, "asymmetry": 0.72, "isotope": "7Li", "quadrupole_coupling_size_MHz": 0.078, "highest_NQR_line_MHz": 0.042}, "Li4": {"Vzz_1e21_V_per_m2": -0.036, "asymmetry": 0.5, "isotope": "7Li", "quadrupole_coupling_size_MHz": 0.034, "highest_NQR_line_MHz": 0.018}, "Li5": {"Vzz_1e21_V_per_m2": 0.078, "asymmetry": 0.65, "isotope": "7Li", "quadrupole_coupling_size_MHz": 0.076, "highest_NQR_line_MHz": 0.04}, "V1": {"Vzz_1e21_V_per_m2": -5.95, "asymmetry": 0.23, "Vzz_axis": "towards a neighbouring O", "isotope": "51V", "quadrupole_coupling_size_MHz": 7.48, "highest_NQR_line_MHz": 1.59}, "V2": {"Vzz_1e21_V_per_m2": -4.81, "asymmetry": 0.15, "Vzz_axis": "towards a neighbouring O", "isotope": "51V", "quadrupole_coupling_size_MHz": 6.04, "highest_NQR_line_MHz": 1.29}, "V3": {"Vzz_1e21_V_per_m2": -6.48, "asymmetry": 0.14, "Vzz_axis": "towards a neighbouring O", "isotope": "51V", "quadrupole_coupling_size_MHz": 8.15, "highest_NQR_line_MHz": 1.74}, "V4": {"Vzz_1e21_V_per_m2": -1.99, "asymmetry": 0.53, "Vzz_axis": "towards a neighbouring O", "isotope": "51V", "quadrupole_coupling_size_MHz": 2.51, "highest_NQR_line_MHz": 0.521}, "V5": {"Vzz_1e21_V_per_m2": -7.52, "asymmetry": 0.21, "Vzz_axis": "towards a neighbouring O", "isotope": "51V", "quadrupole_coupling_size_MHz": 9.45, "highest_NQR_line_MHz": 2.02}, "V6": {"Vzz_1e21_V_per_m2": -7.05, "asymmetry": 0.17, "Vzz_axis": "towards a neighbouring O", "isotope": "51V", "quadrupole_coupling_size_MHz": 8.87, "highest_NQR_line_MHz": 1.89}, "V7": {"Vzz_1e21_V_per_m2": -3.17, "asymmetry": 0.74, "Vzz_axis": "towards a neighbouring O", "isotope": "51V", "quadrupole_coupling_size_MHz": 3.99, "highest_NQR_line_MHz": 0.805}, "O1": {"Vzz_1e21_V_per_m2": 3.8, "asymmetry": 0.98, "isotope": "17O", "quadrupole_coupling_size_MHz": 2.35, "highest_NQR_line_MHz": 0.624}, "O2": {"Vzz_1e21_V_per_m2": -1.34, "asymmetry": 0.29, "isotope": "17O", "quadrupole_coupling_size_MHz": 0.83, "highest_NQR_line_MHz": 0.245}, "O3": {"Vzz_1e21_V_per_m2": 2.15, "asymmetry": 0.22, "isotope": "17O", "quadrupole_coupling_size_MHz": 1.33, "highest_NQR_line_MHz": 0.395}, "O4": {"Vzz_1e21_V_per_m2": -1.96, "asymmetry": 0.97, "isotope": "17O", "quadrupole_coupling_size_MHz": 1.21, "highest_NQR_line_MHz": 0.323}, "O5": {"Vzz_1e21_V_per_m2": 2.46, "asymmetry": 0.71, "isotope": "17O", "quadrupole_coupling_size_MHz": 1.52, "highest_NQR_line_MHz": 0.423}, "O6": {"Vzz_1e21_V_per_m2": 3.8, "asymmetry": 0.71, "isotope": "17O", "quadrupole_coupling_size_MHz": 2.35, "highest_NQR_line_MHz": 0.653}, "O7": {"Vzz_1e21_V_per_m2": -2.09, "asymmetry": 0.84, "isotope": "17O", "quadrupole_coupling_size_MHz": 1.3, "highest_NQR_line_MHz": 0.352}, "O8": {"Vzz_1e21_V_per_m2": 2.31, "asymmetry": 0.73, "isotope": "17O", "quadrupole_coupling_size_MHz": 1.43, "highest_NQR_line_MHz": 0.395}, "O9": {"Vzz_1e21_V_per_m2": 4.39, "asymmetry": 0.8, "isotope": "17O", "quadrupole_coupling_size_MHz": 2.72, "highest_NQR_line_MHz": 0.743}, "O10": {"Vzz_1e21_V_per_m2": -5.02, "asymmetry": 0.35, "isotope": "17O", "quadrupole_coupling_size_MHz": 3.11, "highest_NQR_line_MHz": 0.911}, "O11": {"Vzz_1e21_V_per_m2": 2.77, "asymmetry": 0.45, "isotope": "17O", "quadrupole_coupling_size_MHz": 1.71, "highest_NQR_line_MHz": 0.496}, "O12": {"Vzz_1e21_V_per_m2": 2.67, "asymmetry": 0.55, "isotope": "17O", "quadrupole_coupling_size_MHz": 1.65, "highest_NQR_line_MHz": 0.47}}}, "structure": {"cell": {"a": 5.052, "b": 5.077, "c": 9.792, "alpha": 85.57, "beta": 79.57, "gamma": 60.18}, "sites": [["Li", "1a", 0, 0, 0], ["Li", "1a", 0.0837, 0.322, 0.7556], ["Li", "1a", 0.33, 0.328, 0.0002], ["Li", "1a", 0.5075, 0.9766, 0.5125], ["Li", "1a", 0.8447, 0.3101, 0.5145], ["V", "1a", 0.174, 0.6373, 0.5082], ["V", "1a", 0.2465, 0.0016, 0.2545], ["V", "1a", 0.4226, 0.6534, 0.7566], ["V", "1a", 0.5881, 0.308, 0.261], ["V", "1a", 0.675, 0.6548, 0.0033], ["V", "1a", 0.7447, 0.9953, 0.7563], ["V", "1a", 0.927, 0.6409, 0.2572], ["O", "1a", 0.0217, 0.6753, 0.8784], ["O", "1a", 0.1288, 0.9594, 0.6375], ["O", "1a", 0.2014, 0.3194, 0.3878], ["O", "1a", 0.3144, 0.6503, 0.1331], ["O", "1a", 0.3902, 0.977, 0.8759], ["O", "1a", 0.4696, 0.321, 0.6397], ["O", "1a", 0.5262, 0.6612, 0.3798], ["O", "1a", 0.6443, 0.9688, 0.1307], ["O", "1a", 0.6963, 0.345, 0.8799], ["O", "1a", 0.801, 0.6569, 0.6328], ["O", "1a", 0.8869, 0.9699, 0.382], ["O", "1a", 0.958, 0.3224, 0.1287]], "relaxed_in": "r²SCAN+U (U = 1 eV on V)", "starting_structure": "a calculated one from the Materials Project"}, "ground_state": {"method": "r²SCAN+U", "program": "dft", "energy_above_hull_meV_per_atom": 5, "magnetic_order": "antiferromagnetic"}, "notes_on_the_results": {"notes": ["By Löwdin's projections, V3's d orbitals hold 3.35 electrons, and dxy + dx²−y² − (dxz + dyz)/2 − dz² is −0.66, with z along the axis of Vzz; V5's d orbitals hold 3.36 electrons, and dxy + dx²−y² − (dxz + dyz)/2 − dz² is −0.60, with z along the axis of Vzz; V6's d orbitals hold 3.35 electrons, and dxy + dx²−y² − (dxz + dyz)/2 − dz² is −0.66, with z along the axis of Vzz. These counts move charge from anions to cations, so they compare only between sites with like neighbours, and to about 0.03 electron. A positive imbalance makes Vzz more positive, but uneven p orbitals, which aren't counted, often outweigh it.", "Where the asymmetry is near 1, Vzz's sign and axis say little.", "The remaining notes are on the crystal's structure and ground state.", "The crystal's relaxation began in space group C2 with 24 atoms in the primitive cell, and didn't keep that symmetry.", "The electrons with a U may settle in several states, and this is the lowest that a search found in this cell."]}, "run_times": {"this_property": ["r²SCAN+U single point with electric field gradients (48 atoms, 96 k-points, spin-polarised): 8.4 min on 16 vCPUs (Intel Xeon).", "r²SCAN+U single point (48 atoms, 96 k-points, spin-polarised): 6.9 min on 16 vCPUs (Intel Xeon).", "Together these used 4.1 vCPU-hours."]}}